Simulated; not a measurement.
{"formula": "Zr2S3", "space_group": "C2/m", "property": "phonon spectrum", "method": {"name": "harmonic phonons by finite displacements in r²SCAN", "program": "Our DFT code for the forces and phonopy 4.13 for the interpolation, with our own scripts for the force constants and sums", "known_error": "In our tests of r²SCAN, 11 of 136 crystals with a measured structure had an imaginary mode, and in 7 crystals whose lowest mode was at 20i to 73i cm⁻¹, VASP's lay within 9 cm⁻¹ of it."}, "notes": ["The force constants are from frozen waves at 6 distinct wavevectors, on a superlattice that is at least 12 Å across.", "The electrons are smeared by 0.15 eV, which weakens any anomaly that comes from the Fermi surface.", "The zone's boundary is listed only where a wave doubles the cell.", "In a metal an imaginary mode can depend on the functional: in our test on a compound without moments, one of about 70i cm⁻¹ in r²SCAN was a real 75 in PBEsol.", "The k-points can move a metal's low modes far: in our tests a denser mesh raised one by half in one metal, and made a large imaginary one real in another.", "The dispersion's lines are in the reciprocal axes of the conventional cell, and run from Γ up to the wave that doubles the primitive cell. A point with * is interpolated, which is least sure for the lowest branches, and can make a real mode imaginary.", "A negative frequency is an imaginary one.", "Wavevectors q are in the reciprocal axes of the conventional cell. After ≡ comes the shortest equivalent one."], "caution": "Some of these results are doubtful; see the notes after them.", "values": {"has_imaginary_modes": true, "most_imaginary_frequency_cm-1": -72, "most_imaginary_at": "q = (1, 0, 0) ≡ (0, 1, 0)", "highest_frequency_cm-1": 380, "optical_frequencies_at_gamma_cm-1": [87, 104, 107, 108, 113, 135, 146, 146, 155, 239, 240, 256, 259, 262, 268, 269, 272, 278, 284, 291, 304, 329, 349, 352, 359, 366, 380], "frequencies_at_zone_boundary_cm-1": {"q = (1, 0, 0) ≡ (0, 1, 0)": [-72, 73, 87, 92, 107, 108, 116, 117, 120, 133, 141, 146, 240, 242, 244, 253, 259, 262, 266, 272, 280, 284, 291, 293, 328, 344, 348, 352, 361, 376], "q = (1/2, 1/2, 1/2)": [-5, 75, 92, 94, 100, 106, 111, 117, 119, 130, 142, 158, 236, 243, 248, 257, 258, 259, 263, 269, 280, 286, 294, 299, 333, 343, 348, 357, 362, 375], "q = (0, 0, 1/2)": [52, 66, 68, 77, 93, 94, 103, 115, 116, 132, 137, 157, 243, 247, 249, 254, 264, 266, 267, 271, 272, 273, 282, 307, 335, 347, 348, 353, 354, 366], "q = (1, 0, 1/2) ≡ (0, 1, 1/2)": [57, 77, 87, 102, 103, 107, 112, 126, 128, 135, 137, 155, 237, 247, 252, 255, 261, 261, 269, 271, 277, 280, 281, 300, 336, 340, 352, 361, 362, 370], "q = (1/2, 1/2, 0)": [60, 76, 87, 88, 99, 102, 116, 122, 126, 129, 138, 148, 242, 246, 253, 254, 256, 258, 266, 273, 282, 283, 288, 289, 340, 340, 346, 357, 360, 368]}, "dispersion_cm-1": {"(ζ, 0, 0)": {"ζ = 0": [0, 0, 0, 87, 104, 107, 108, 113, 135, 146, 146, 155, 239, 240, 256, 259, 262, 268, 269, 272, 278, 284, 291, 304, 329, 349, 352, 359, 366, 380], "ζ = 1/2*": [66, 81, 88, 92, 95, 100, 106, 122, 128, 132, 137, 145, 241, 249, 251, 253, 259, 262, 264, 272, 277, 284, 286, 292, 339, 343, 345, 355, 361, 368], "ζ = 1": [-72, 73, 87, 92, 107, 108, 116, 117, 120, 133, 141, 146, 240, 242, 244, 253, 259, 262, 266, 272, 280, 284, 291, 293, 328, 344, 348, 352, 361, 376]}, "(0, ζ, 0)": {"ζ = 0": [0, 0, 0, 87, 104, 107, 108, 113, 135, 146, 146, 155, 239, 240, 256, 259, 262, 268, 269, 272, 278, 284, 291, 304, 329, 349, 352, 359, 366, 380], "ζ = 1/2*": [-38, 44, 68, 78, 103, 106, 108, 121, 127, 137, 148, 154, 240, 243, 248, 253, 258, 265, 268, 273, 279, 285, 295, 296, 328, 347, 352, 356, 362, 378], "ζ = 1": [-72, 73, 87, 92, 107, 108, 116, 117, 120, 133, 141, 146, 240, 242, 244, 253, 259, 262, 266, 272, 280, 284, 291, 293, 328, 344, 348, 352, 361, 376]}, "(0, 0, ζ)": {"ζ = 0": [0, 0, 0, 87, 104, 107, 108, 113, 135, 146, 146, 155, 239, 240, 256, 259, 262, 268, 269, 272, 278, 284, 291, 304, 329, 349, 352, 359, 366, 380], "ζ = 1/4*": [42, 46, 63, 71, 97, 98, 100, 118, 129, 131, 149, 156, 241, 241, 255, 258, 262, 264, 268, 275, 276, 282, 282, 306, 332, 348, 350, 356, 360, 373], "ζ = 1/2": [52, 66, 68, 77, 93, 94, 103, 115, 116, 132, 137, 157, 243, 247, 249, 254, 264, 266, 267, 271, 272, 273, 282, 307, 335, 347, 348, 353, 354, 366]}}, "density_of_states": {"bin_width_cm-1": 20, "percent_of_modes": [0, 1, 3, 4, 7, 11, 7, 6, 0, 0, 0, 2, 15, 13, 9, 1, 3, 11, 6], "percent_imaginary": 0.4}, "mean_frequency_cm-1": null, "zero_point_energy_meV_per_atom": null, "vibrational_entropy_J_per_K_mol_atoms": null, "isochoric_heat_capacity_J_per_K_mol_atoms": null}, "structure": {"cell": {"a": 6.296, "b": 10.891, "c": 6.34, "beta": 109.24}, "sites": [["Zr", "2a", 0, 0, 0], ["Zr", "2d", 0, 0.5, 0.5], ["Zr", "4g", 0, 0.3246, 0], ["S", "4i", 0.2506, 0, 0.7536], ["S", "8j", 0.2488, 0.3318, 0.7396]], "relaxed_in": "r²SCAN", "starting_structure": "a calculated one, made by putting other elements into a structure from the Materials Project or the Crystallography Open Database and relaxing it with the learned potential PET-OMat"}, "ground_state": {"method": "r²SCAN", "program": "our DFT code", "energy_above_hull_meV_per_atom": 0, "magnetic_order": "none"}, "notes_on_the_results": {"notes": ["The imaginary modes weren't calculated again with more k-points, although too few can make one where the bands are steep.", "There are imaginary modes at 2 of the 6 wavevectors that were calculated. The lowest calculated mode is 72i cm⁻¹ at the zone-boundary point q = (1, 0, 0) ≡ (0, 1, 0). It has 90% of its kinetic energy on Zr and 10% on S. Zr moves furthest. So the crystal, as calculated, would distort at 0 K, unless zero-point motion prevents it. Heat can make such a structure stable, which harmonic phonons can't show.", "The sums over the modes don't count as values, since they need every mode to be real. With every imaginary mode, which is 0.4% of all, taken as a real one of the same size, the sums over the zone give a mean frequency of 219 cm⁻¹, a zero-point energy of 40.7 meV per atom, and at 298 K an entropy of 28.6 and a heat capacity of 22.4 J/(K·mol of atoms). The lowest gap in the spectrum runs from 158 to 234 cm⁻¹.", "The remaining notes are on the crystal's structure and ground state.", "Learned potentials relaxed some other structures of this formula and put them higher, and DFT didn't calculate them, so one may still be lower."]}, "run_times": {"this_property": ["Our DFT code, r²SCAN single point, 84 runs: from 42 s (10 atoms, 504 k-points) to 9.6 min (20 atoms, 252 k-points) on 4 vCPUs, summing to 4.6 h.", "Our DFT code, r²SCAN single point (20 atoms, 252 k-points): 4 s on one H100 GPU.", "phonopy, phonon spectrum and thermal properties from given force constants (10 atoms): 2 s on 4 vCPUs (AMD EPYC).", "phonopy, phonon density of states from given force constants (10 atoms): 2 s on 4 vCPUs (AMD EPYC).", "phonopy, phonon dispersion from given force constants (10 atoms): 2 s on 4 vCPUs (AMD EPYC).", "Together these used 18 vCPU-hours and 4 s of an H100."]}}